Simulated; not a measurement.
{"formula": "PtGe2Te2S2", "space_group": "C2/m", "property": "orbital make-up of the electronic states", "method": {"name": "r²SCAN+rVV10, with Löwdin's projections of the states", "program": "our DFT code", "known_error": "In our tests on 61 crystals, our DFT code and VASP agreed within 0.05 eV on a centre and 1 point on a share nine times in ten, but another choice of orbitals often changes a share by 10 to 60% of itself, and typically moves a centre by 0.1 eV, or by 0.3 for an early metal's d and 0.7 for a metal's p."}, "notes": ["Our DFT code projects the states on free atoms' orbitals, made orthogonal by Löwdin's method, and our own script averages over energy, so counts and shares are approximate.", "A shell's centre is the mean energy of the middle 80% of its filled states, over all its element's atoms, and its marks are the means around their 10% and 90% points. Its count includes its share of the bonds, so a formally empty shell has one too.", "Energies are from the valence-band top, and states are counted down to −12 eV, or −17 for Ge 4s, Ge 4p, Te 5s, Te 5p and S 3p. A shell may have gaps between its marks, so its centre is a mean and needn't be a level. Weight in a distant band can pull a mark far out, and the centre too.", "The shares of the highest filled and the lowest empty state are means over any states that are degenerate with them. Those within 0.3 eV can differ, since a flatter band nearby can outweigh that state.", "The rest of the states lies in shells that aren't named, such as most elements' outer s, or in no orbital, as between the atoms. Most metals' empty p shells aren't projected on, so their neighbours' counts and shares take in part of that weight.", "These states are calculated without spin–orbit coupling, which would split Pt 5d and Te 5p.", "The remaining notes are on the crystal's structure and ground state.", "Without spin–orbit coupling, a narrow gap in r²SCAN+rVV10 of a compound of Sb, Te, Hg or Tl can be too wide as well as too narrow."], "values": {"filled_shells": {"Pt 5d": {"electrons_per_atom": 8.8, "centre_eV": -4.51, "lower_mark_eV": -6.1, "upper_mark_eV": -2.6}, "Ge 4s": {"electrons_per_atom": 1.5, "centre_eV": -8.93, "lower_mark_eV": -14.1, "upper_mark_eV": -3.0}, "Ge 4p": {"electrons_per_atom": 2.3, "centre_eV": null, "lower_mark_eV": null, "upper_mark_eV": -1.6}, "Te 5s": {"electrons_per_atom": 1.8, "centre_eV": -11.56, "lower_mark_eV": -13.0, "upper_mark_eV": -5.2}, "Te 5p": {"electrons_per_atom": 3.9, "centre_eV": -3.44, "lower_mark_eV": -6.7, "upper_mark_eV": -0.9}, "S 3p": {"electrons_per_atom": 4.5, "centre_eV": -3.01, "lower_mark_eV": -6.6, "upper_mark_eV": -0.9}}, "shares_within_0.3_eV_of_the_valence_band_top_percent": {"S 3p": 47, "Te 5p": 24, "Ge 4p": 11, "Ge 4s": 10, "Pt 5d": 3, "Te 5s": 1, "the rest": 4}, "shares_within_0.3_eV_of_the_conduction_band_bottom_percent": {"Te 5p": 29, "Ge 4s": 20, "Pt 5d": 18, "S 3p": 16, "Ge 4p": 7, "Te 5s": 2, "the rest": 7}, "shares_of_the_highest_filled_state_percent": {"S 3p": 38, "Te 5p": 27, "Ge 4s": 20, "Ge 4p": 11, "Te 5s": 1, "the rest": 3}, "shares_of_the_lowest_empty_state_percent": {"Ge 4s": 25, "S 3p": 20, "Pt 5d": 16, "Te 5p": 14, "Ge 4p": 8, "Te 5s": 4, "the rest": 14}}, "structure": {"cell": {"a": 11.45, "b": 3.726, "c": 8.765, "beta": 117.66}, "sites": [["Pt", "2a", 0, 0, 0], ["Ge", "4i", 0.2424, 0, 0.1969], ["Te", "4i", 0.4772, 0, 0.1997], ["S", "4i", 0.1907, 0, 0.6221]], "relaxed_in": "r²SCAN+rVV10", "starting_structure": "a calculated one from the Alexandria database"}, "ground_state": {"method": "r²SCAN+rVV10", "program": "our DFT code", "energy_above_hull_meV_per_atom": 98, "magnetic_order": "none"}, "notes_on_the_results": {"notes": ["Part of Ge 4p lies far down, among the s bands, which pull its lower mark down to −12.7 eV, and can pull its centre too, which comes out at −5.05 eV, so neither is given as a value."]}, "run_times": {"this_property": ["Our DFT code, r²SCAN+rVV10 single point with density of states (7 atoms, 9×9×9 k-mesh, 16×16×16 k-mesh for the density of states): 58 s on 16 vCPUs (AMD EPYC)."]}}